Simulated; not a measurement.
{"formula": "Ba3Pt2", "space_group": "R-3c", "property": "relaxed structure and formation energy", "method": {"name": "r²SCAN", "program": "our DFT code", "known_error": "On alloys and other crystals with few anions or none in our tests, it missed measured formation enthalpies by 0.05 eV per atom and volumes by 1.5% on average. Its competing phases and elements may have used any of our builds. Put on one zero, their energies agreed within 0.13 meV per atom in nine of ten, but about one magnetic run in fifty ended in another state."}, "notes": ["A learned potential took the relaxation's first steps, and DFT finished it. No distortion of lower symmetry was looked for, except any that an order of spins or orbitals brings, so the crystal may be unstable against one.", "The values with spin–orbit coupling rest on a further run, with no atom moved and the spins started along c. All the others leave it out. In our tests on six compounds, our DFT code and VASP differed by 0.01 eV per atom on average in the coupling's effect on the formation energy.", "The hull is built from a list of measured and predicted phases of these elements, in the same method. Most of those were relaxed by a learned potential and then loosely by DFT, which in a few left the potential's cell as it was.", "In our tests the cohesive energies of 22 transition metals missed by 0.4 eV per atom on average, and a compound carries its elements' errors in proportion.", "The states at the Fermi level are averaged over about 0.1 eV.", "The formation energy is relative to bcc Ba and fcc Pt."], "caution": "Some of these results are doubtful; see the notes after them.", "structure": {"cell": {"a": 7.798, "c": 22.181}, "sites": [["Ba", "18e", 0.3163, 0, 0.25], ["Pt", "12c", 0, 0, 0.1597]], "relaxed_in": "r²SCAN", "before_relaxation": {"source": "a calculated one from the Alexandria database", "space_group": "R-3c", "cell": {"a": 7.891, "c": 22.344}, "sites": [["Ba", "18e", 0.317, 0, 0.25], ["Pt", "12c", 0, 0, 0.1601]]}}, "values": {"formation_energy_eV_per_atom": -0.749, "energy_above_hull_meV_per_atom": 42, "cohesive_energy_eV_per_atom": 4.24, "band_gap_eV": 0.0, "states_at_fermi_level_per_eV_per_atom": 0.52, "unenhanced_sommerfeld_coefficient_mJ_per_K2_per_mol_of_atoms": 1.23, "density_g_per_cm3": 6.84, "volume_Å3_per_atom": 38.94, "magnetic_order": "ferromagnetic", "kind_of_order_is_decided_in_this_method": false, "net_moment_μB_per_formula_unit": 0.19, "formation_energy_with_spin_orbit_eV_per_atom": -0.683, "band_gap_with_spin_orbit_eV": 0.0, "dimensions_of_bonding": 3, "is_polar": false, "nearest_neighbours_Å": {"Ba–Pt": 3.16}, "neighbours": {"Ba": "4 Pt (2 at 3.16 and 2 at 3.18 Å)", "Pt": "6 Ba (3 at 3.16 and 3 at 3.18 Å) [octahedron, angles 84 to 94°]"}, "lowest_mixture_of_other_formulas": [{"formula": "Ba2Pt", "space_group": "R-3m", "share_of_atoms": 0.6, "formation_energy_eV_per_atom": -0.723, "structure_is_from": "Alexandria"}, {"formula": "BaPt", "space_group": "P6_3/mmc", "share_of_atoms": 0.4, "formation_energy_eV_per_atom": -0.893, "structure_is_from": "the Materials Project"}], "energy_above_that_mixture_meV_per_atom": 42}, "notes_on_the_results": {"notes": ["Another structure of this formula, one built by analogy with a form of Sr₃Pt₂, in space group R-3, lies 22 meV per atom below the crystal. That structure has a formation energy of −0.771 eV per atom and 34.0 Å³ per atom, and is listed with 15 atoms in its primitive cell. On its own mesh of k-points, that structure's gap is zero in r²SCAN.", "The magnetic order is undecided, since no order with opposed spins was tried. DFT often gives a metal weak moments that the real one lacks, so this one's may not be real.", "Its states at the Fermi level have no value with spin–orbit coupling, since the ground state and the further runs with it and without it don't all have the same net moment, which may or may not be the coupling's doing."]}, "run_times": {"relaxation_and_ground_state": ["The learned potential PET-MAD, first guess at the structure, which DFT may not use (10 atoms): 9 s on 4 vCPUs (AMD EPYC).", "Our DFT code, r²SCAN single point, 4 runs (10 atoms): from 11 s (108 k-points, light settings) to 23 s (108 k-points, spin-polarised, light settings) on 4 vCPUs (Intel Xeon), summing to 72 s.", "Our DFT code, r²SCAN relaxation, 2 runs (10 atoms, spin-polarised): 12 s (245 k-points, 3 steps) and 21 s (100 k-points, 6 steps) on 16 vCPUs.", "Our DFT code, r²SCAN single point with band energies (10 atoms, 245 k-points, bands at 90 k-points, spin-polarised): 17 s on 16 vCPUs (AMD EPYC).", "Our DFT code, r²SCAN single point with density of states (10 atoms, 4×4×4 k-mesh, 8×8×8 k-mesh for the density of states, spin-polarised): 23 s on 16 vCPUs (Intel Xeon).", "Our DFT code, r²SCAN+SOC single point with density of states (10 atoms, 4×4×4 k-mesh, 8×8×8 k-mesh for the density of states): 27 s on 16 vCPUs (AMD EPYC).", "Together these used 32 vCPU-minutes."]}}